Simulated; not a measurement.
{"formula": "Ba2Ca3Pt4", "space_group": "P2_1/c", "property": "electric field gradients and quadrupole couplings", "method": {"name": "r²SCAN", "program": "dft", "known_error": "These runs use's own PAW data, which differ from the ground state's."}, "notes": ["The gradients are for atoms at rest. Vzz is the tensor's principal value of largest size. A coupling is the size of eQVzz/h, for the isotope's tabulated quadrupole moment Q (Stone, IAEA, INDC(NDS)-0833, 2021). A site's number counts its element's sites in the structure's order.", "Spin–orbit coupling is left out, which can move the gradients at and beside Pt. In our tests it moved some heavy elements' by next to nothing, and Bi's in Bi₂Se₃ by over half."], "caution": "Some of these results are doubtful; see the notes after them.", "structure": {"cell": {"a": 8.009, "b": 8.007, "c": 7.821, "beta": 108.81}, "sites": [["Ba", "4e", 0.3073, 0.1738, 0.4272], ["Ca", "2a", 0, 0, 0], ["Ca", "4e", 0.2502, 0.6745, 0.2503], ["Pt", "4e", 0.0002, 0.6226, 0.8761], ["Pt", "4e", 0.4128, 0.5375, 0.6238]], "relaxed_in": "r²SCAN", "starting_structure": "a calculated one from the Alexandria database"}, "values": {"sites": {"Ba": {"Vzz_1e21_V_per_m2": -4.11, "asymmetry": 0.39, "isotope": "137Ba", "quadrupole_coupling_size_MHz": 23.4, "highest_NQR_line_MHz": 12.0}, "Ca1": {"Vzz_1e21_V_per_m2": 1.3, "asymmetry": 0.37, "isotope": "43Ca", "quadrupole_coupling_size_MHz": 1.28, "highest_NQR_line_MHz": 0.271}, "Ca2": {"Vzz_1e21_V_per_m2": 1.19, "asymmetry": 0.71, "isotope": "43Ca", "quadrupole_coupling_size_MHz": 1.17, "highest_NQR_line_MHz": 0.238}, "Pt1": {"Vzz_1e21_V_per_m2": -18.3, "asymmetry": 0.54, "Vzz_axis": "towards a neighbouring Pt"}, "Pt2": {"Vzz_1e21_V_per_m2": -15.5, "asymmetry": 0.75, "Vzz_axis": "towards a neighbouring Pt"}}}, "ground_state": {"method": "r²SCAN", "program": "dft", "energy_above_hull_meV_per_atom": 0, "magnetic_order": "none"}, "notes_on_the_results": {"notes": ["By Löwdin's projections in the DFT code, Pt1's d orbitals hold 9.24 electrons, and dxy + dx²−y² − (dxz + dyz)/2 − dz² is +0.04, with z along the axis of Vzz; Pt2's d orbitals hold 9.24 electrons, and dxy + dx²−y² − (dxz + dyz)/2 − dz² is +0.03, with z along the axis of Vzz. These counts move charge from anions to cations, so they compare only between sites with like neighbours, and to about 0.03 electron. A positive imbalance makes Vzz more positive, but uneven p orbitals, which aren't counted, often outweigh it.", "The gradient at Pt1 and Pt2 is what is left of large parts that cancel.", "At Ba, Ca1 and Ca2, a coarser mesh of k-points may change the gradient by up to a quarter, or by 0.04 × 10²¹ V/m² where it is small.", "We haven't compared a gradient at Pt1 and Pt2 with measurement, so the known error doesn't cover it."]}, "run_times": {"this_property": ["r²SCAN single point with electric field gradients (18 atoms, 392 k-points): 2.7 min on 16 vCPUs (Intel Xeon).", "r²SCAN single point with electric field gradients on a coarser k-mesh as a check (18 atoms, 180 k-points): 61 s on 4 vCPUs (Intel Xeon).", "r²SCAN single point (18 atoms, 180 k-points): 39 s on 16 vCPUs (AMD EPYC).", "Together these used 58 vCPU-minutes."]}}